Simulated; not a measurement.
{"formula": "BaSi6ON8", "space_group": "Imm2", "property": "point defect", "of": {"defect": "S on N's site", "site": ["N", "4c", 0.2282, 0, 0.4356]}, "method": {"name": "r²SCAN supercell at one k-point, searched from several starting structures in PBEsol, relaxed in VASP, given its energies by single points in our DFT code, corrected for its size, and set against HSE06's band edges", "program": "VASP 6.6.1 for the supercells' structures, with our DFT code for their energies, our DFT code for the band edges and the permittivity, and pydefect 0.10.1 for the correction", "known_error": "Twenty donors' levels were 0.15 eV from measured ones on average, but the seven deeper than 0.1 eV were 0.4 off and the worst 1.4; formation energies were 0.5 eV off for Schottky and Frenkel pairs, nearly all in halides, and a like calculation of neutral oxygen vacancies was 0.8 eV off. All those tests but the oxygen vacancies' had VASP's energies for the supercells, and not our DFT code's. The cells weren't relaxed again in our DFT code, which would usually change the energies only slightly. A capture's relaxation and emission peak are more sensitive to that."}, "notes": ["The remaining notes are on the crystal's structure and ground state.", "The gap in r²SCAN is typically 20 to 30% too narrow, by our tests."], "caution": "Some of these results are doubtful; see the notes after them.", "values": {"host_band_gap_eV": 5.62, "stable_charges": [1, -1], "transition_levels": [{"charges": "+1/-1", "above_valence_band_eV": 4.44, "below_conduction_band_eV": 1.18}], "formation_energy_with_fermi_level_at_valence_band_top_eV": {"+1": -0.73, "0": 4.06, "-1": 8.16}, "formation_energy_with_fermi_level_in_mid_gap_eV": 2.09, "growth_for_these_energies": {"favours_the_defect": "most", "chemical_potentials_from_elements_at_0_K_eV": {"S": -2.89, "N": -2.25}, "in_equilibrium_with": ["elemental Si", "solid Si₃N₄ from the Materials Project", "solid BaS from the Materials Project", "solid Ba₃Si₆O₉N₄ from the Materials Project"]}, "capture_of_a_carrier": {"charge_before": -1, "captures": "hole", "zero_phonon_line_eV": 4.1, "relaxation_energy_eV": null, "mean_phonon_energy_meV": null, "huang_rhys_factor": null, "classical_barrier_to_nonradiative_capture_eV": null, "emission_peak_if_radiative_eV": null, "emission_width_at_300_K_eV": null}}, "structure": {"cell": {"a": 8.12, "b": 9.717, "c": 4.841}, "sites": [["Ba", "2a", 0, 0, 0], ["Si", "4d", 0, 0.339, 0.4615], ["Si", "8e", 0.1959, 0.3406, 0.9653], ["O", "2b", 0, 0.5, 0.379], ["N", "4c", 0.2282, 0, 0.4356], ["N", "4d", 0, 0.3121, 0.8111], ["N", "8e", 0.1747, 0.2776, 0.3037]], "relaxed_in": "r²SCAN", "starting_structure": "a calculated one from the Materials Project"}, "ground_state": {"method": "r²SCAN", "program": "our DFT code", "energy_above_hull_meV_per_atom": 0, "magnetic_order": "none"}, "notes_on_the_results": {"notes": ["Charges from +1 to −1 were calculated, in a supercell of 64 atoms whose images lie 9.5 Å apart. There, at one mean-value k-point, away from Γ, VASP relaxed eleven defect structures with PBEsol, and then, with r²SCAN, the best at each charge that the defect held. A relaxation stops, often at its first step in the second functional, once it is predicted to gain under 4 meV more in the first or 8 meV in the second, and that gain is counted. One that runs out of steps may have up to 50 meV left. The size correction (after Kumagai and Oba) uses a static permittivity of 11.3 to 11.9 by axis. Of three sites it is on the one that is lowest at a charge of +1, by 2.12 and 2.23 eV in PBEsol. Its other charges were started only there, and on another site its levels may differ.", "Aligned by the mean electrostatic potential, HSE06's valence-band top lies 0.66 eV below r²SCAN's, and its conduction-band bottom 0.19 eV above r²SCAN's, whose gap is 4.77 eV with the supercell's settings. Unless it is said below, a deep level stays put while those edges move, so its depth changes by that edge's shift.", "The formation energies and levels are from single points in our DFT code with r²SCAN, at the same k-point, on the structures that VASP relaxed: the perfect cell's and the defect's at charges of +1, 0 and −1. The elements' energies are our DFT code's too, as the chemical potentials are. The structures, the spins, the orbitals that decide which states count and the relaxation that follows a capture are VASP's. So are r²SCAN's own gap and band edges above, and the energy by which the perfect crystal traps a carrier, which therefore compares only roughly with the energies here.", "The level (+1/−1) takes more than one electron at once (negative U), and there the charge 0 lies 0.35 eV higher.", "At a charge of +1, it has 2 Si at 2.12 Å and 1 Ba at 3.06 Å, where N had 2 Si at 1.67 Å and 1 Ba at 2.81 Å, and lies 0.3 Å off the site. At a charge of −1, it has 1 Si at 2.00 Å, where N had 2 Si at 1.67 Å (of which 1 Si is now 3.20 Å away), and lies 0.4 Å off the site, and one Si atom has moved 1.3 Å away from the defect's site.", "At a charge of −1 the defect can capture a hole from the valence-band top, which frees 4.10 eV. The energy that the atoms then give to phonons is too sensitive to the small forces that were left on the initial structure, so it isn't given, and nor is what follows from it. Any error in HSE06's gap passes into these energies. This capture is at the level (0/−1), 4.10 eV above the valence-band top and 1.53 eV below the conduction-band bottom. That isn't among the levels above, since the state at a charge of 0 misses being stable by 0.35 eV where it comes nearest. In that state, with one unpaired electron and 54% of the atoms' spin on two Si and one Ba, it has 2 Si at 2.12 to 2.15 Å and 2 Ba at 3.02 Å, where N had 2 Si at 1.67 Å and 1 Ba at 2.81 Å, and lies 0.5 Å off the site. The hole is taken from its band's edge, though by this method it first traps itself in this crystal, by 0.46 eV, which would lower the zero-phonon line by as much.", "N₂ and O₂ are taken as no richer than at 1000 K and 1 bar, and all else is at 0 K. With the Fermi level less than 0.73 eV above the valence-band top its energy is below zero, so it would form until it had pushed the Fermi level back.", "Only the nearest neighbours are listed, so longer bonds may be left out. HSE06 often makes so wide a gap too narrow, by a few tenths of an eV or, in the widest, by over 2 eV, so levels may lie further from one edge or both than is given, and one just inside the true gap may be missed. The edges' error also passes into the formation energies of charged states, and of those with a shallow or localised carrier."]}, "run_times": {"this_property": ["Our DFT code, r²SCAN single point, 5 runs: from 7 s (16 atoms, 45 k-points) to 48 s (64 atoms, 1 k-point, spin-polarised) on 4 vCPUs, summing to 2.1 min.", "Our DFT code, HSE06 single point with band energies (16 atoms, 32 k-points, bands at 3 k-points): 35 s on 16 vCPUs (AMD EPYC).", "Our DFT code, r²SCAN single point with band energies (16 atoms, 108 k-points, bands at 4 k-points): 18 s on 4 vCPUs (AMD EPYC).", "Our DFT code, r²SCAN DFPT Γ-point phonons, permittivity and Born charges with their ground state (16 atoms, 45 k-points, further k-points of its own for the field's response): 31 s on 16 vCPUs (AMD EPYC).", "pydefect, finite-size charge corrections, 11 runs: 1 to 3 s each on 4 vCPUs (AMD EPYC), summing to 22 s.", "Its runs, timed or not, include those on the perfect crystal, and any on an element, but not those behind its hull of competing phases."]}}